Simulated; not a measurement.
{"formula": "CsK2NbO4", "space_group": "I-42m", "property": "relaxed structure and formation energy", "method": {"name": "r²SCAN", "program": "dft", "known_error": "On oxides and halides in our tests, it missed measured formation enthalpies by 0.07 eV per atom and volumes by 1% on average. Its competing phases and elements may have used any of our builds. Put on one zero, their energies agreed within 0.13 meV per atom in nine of ten, but about one magnetic run in fifty ended in another state."}, "notes": ["A learned potential took the relaxation's first steps, and DFT finished it. No distortion of lower symmetry was looked for, except any that an order of spins or orbitals brings, so the crystal may be unstable against one.", "The hull is built from a list of measured and predicted phases of these elements, in the same method. Most of those were relaxed by a learned potential and then loosely by DFT, which in a few left the potential's cell as it was.", "In our tests the cohesive energies of 22 transition metals missed by 0.4 eV per atom on average, and a compound carries its elements' errors in proportion.", "The formation energy is relative to bcc Cs, bcc K, bcc Nb and O₂ molecules.", "Our list of phases has no other structure of this formula, so none was compared.", "In a wide-gap oxide of Ti, V, Nb, Ta, Mo or W, the gap in r²SCAN is typically 0 to 15% below the measured edge of absorption, by our tests."], "structure": {"cell": {"a": 6.531, "c": 8.069}, "sites": [["Cs", "2a", 0, 0, 0], ["K", "4d", 0, 0.5, 0.25], ["Nb", "2b", 0, 0, 0.5], ["O", "8i", 0.1657, 0.1657, 0.3696]], "relaxed_in": "r²SCAN", "before_relaxation": {"source": "a calculated one from the Alexandria database", "space_group": "I-42m", "cell": {"a": 6.559, "c": 8.44}, "sites": [["Cs", "2a", 0, 0, 0], ["K", "4d", 0, 0.5, 0.25], ["Nb", "2b", 0, 0, 0.5], ["O", "8i", 0.168, 0.168, 0.3739]]}}, "values": {"formation_energy_eV_per_atom": -2.385, "energy_above_hull_meV_per_atom": 2, "cohesive_energy_eV_per_atom": 4.91, "band_gap_eV": 4.55, "gap_is_direct": true, "least_direct_gap_eV": 4.55, "density_g_per_cm3": 3.55, "volume_Å3_per_atom": 21.51, "magnetic_order": "none", "dimensions_of_bonding": 3, "is_polar": false, "nearest_neighbours_Å": {"Nb–O": 1.86, "K–O": 2.62, "Cs–O": 3.26}, "neighbours": {"Cs": "8 O (4 at 3.26 and 4 at 3.35 Å) [distorted CsO₈ triangular dodecahedron]", "K": "4 O at 2.62 Å [KO₄, with angles of 98 and 137°]", "Nb": "4 O at 1.86 Å [NbO₄ tetrahedron]", "O": "1 Nb at 1.86 Å, 2 K at 2.62 Å and 2 Cs at 3.26 and 3.35 Å"}, "shortest_distances_of_other_pairs_Å": {"Cs–K": 3.84, "K–Nb": 3.84}, "lowest_mixture_of_other_formulas": [{"formula": "K3NbO4", "space_group": "P-1", "share_of_atoms": 0.667, "formation_energy_eV_per_atom": -2.393, "structure_is_by_analogy": true}, {"formula": "Cs3NbO4", "space_group": "Pnma", "share_of_atoms": 0.333, "formation_energy_eV_per_atom": -2.375, "structure_is_from": "Alexandria"}], "energy_above_that_mixture_meV_per_atom": 2}, "notes_on_the_results": {"notes": ["The relaxed crystal is itself among the listed phases, one from Alexandria.", "No moments survive from a start with parallel spins.", "The band gap is direct, at Γ."]}, "run_times": {"relaxation_and_ground_state": ["The learned potential PET-MAD, first guess at the structure, which DFT may not use (8 atoms): 12 s on 4 vCPUs (AMD EPYC).", "r²SCAN single point, 2 runs (8 atoms): 7 s (6×6×6 k-mesh) and 8 s (75 k-points, spin-polarised) on 4 vCPUs (AMD EPYC).", "r²SCAN relaxation (8 atoms, 75 k-points, 6 steps): 10 s on 4 vCPUs (AMD EPYC).", "r²SCAN single point with band energies, 2 runs (8 atoms, 75 k-points): 5 s (bands at 3 k-points) and 10 s (bands at 59 k-points) on 4 vCPUs (AMD EPYC).", "Together these used 3.5 vCPU-minutes."]}}